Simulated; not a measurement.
{"formula": "NiAu2Zn", "space_group": "P4mm", "property": "orbital make-up of the electronic states", "method": {"name": "r²SCAN, with Löwdin's projections of the states", "program": "our DFT code", "known_error": "In our tests on 61 crystals, our DFT code and VASP agreed within 0.05 eV on a centre and 1 point on a share nine times in ten, but another choice of orbitals often changes a share by 10 to 60% of itself, and typically moves a centre by 0.1 eV, or by 0.3 for an early metal's d and 0.7 for a metal's p."}, "notes": ["Our DFT code projects the states on free atoms' orbitals, made orthogonal by Löwdin's method, and our own script averages over energy, so counts and shares are approximate.", "A shell's centre is the mean energy of the middle 80% of its filled states, over all its element's atoms, and its marks are the means around their 10% and 90% points. Its count includes its share of the bonds, so a formally empty shell has one too.", "In our tests against measurement (in arXiv:1505.05245 and arXiv:2007.11150), r²SCAN put the d states of Zn and Cd 1.6 to 3.2 eV too high.", "Energies are from the Fermi level, and states are counted down to −12 eV, or −17 for Zn 3d. A shell may have gaps between its marks, so its centre is a mean and needn't be a level. Weight in a distant band can pull a mark far out, and the centre too.", "Densities of states are of both spins, and are converged to about 5%, except beside narrow peaks and in dips. Those at the Fermi level are averaged over about 0.1 eV, so beside a steep edge they take in its tail.", "These states are calculated without spin–orbit coupling, which would split Au 5d."], "caution": "Some of these results are doubtful; see the notes after them.", "structure": {"cell": {"a": 2.907, "c": 6.929}, "sites": [["Ni", "1a", 0, 0, 0], ["Au", "1a", 0, 0, 0.4504], ["Au", "1b", 0.5, 0.5, 0.7563], ["Zn", "1b", 0.5, 0.5, 0.194]], "relaxed_in": "r²SCAN", "starting_structure": "a calculated one from the Alexandria database"}, "values": {"filled_shells": {"Ni 3d": {"electrons_per_atom": 9.0, "centre_eV": -1.38, "lower_mark_eV": -3.3, "upper_mark_eV": -0.6}, "Au 5d": {"electrons_per_atom": 9.8, "centre_eV": -4.65, "lower_mark_eV": -6.6, "upper_mark_eV": -2.6}, "Zn 3d": {"electrons_per_atom": 10.0, "centre_eV": -7.57, "lower_mark_eV": -8.0, "upper_mark_eV": -6.6}}, "states_at_the_fermi_level_per_eV_per_atom": 0.42, "mean_states_per_eV_per_atom_in_ranges_from_the_fermi_level": {"−1.5 to 0 eV": 1.1, "−0.3 to 0 eV": 0.4, "0 to 0.3 eV": 0.39, "0 to 1.5 eV": 0.31}, "shares_at_the_fermi_level_percent": {"Ni 3d": 46, "Au 5d": 11, "Zn 3d": 1, "the rest": 43}, "states_at_the_fermi_level_per_eV_per_atom_of_its_element": {"Ni 3d": 0.77, "Au 5d": 0.091, "Zn 3d": 0.01}}, "ground_state": {"method": "r²SCAN", "program": "our DFT code", "energy_above_hull_meV_per_atom": 50, "magnetic_order": "none"}, "notes_on_the_results": {"notes": ["Within 1.5 eV of the Fermi level the density of states, per eV and atom and averaged over about 0.1 eV, is highest (2.38) at −0.85 eV. It stays above half of that from −1.03 to −0.63 eV. Within 1.5 eV of the Fermi level it is lowest (0.23) at the upper end of that range.", "The rest of the states lies in shells that aren't named, such as most elements' outer s, or in no orbital, as between the atoms. At the Fermi level it is so large that the named shells are a poor description. Most metals' empty p shells aren't projected on, so their neighbours' counts and shares take in part of that weight.", "The remaining notes are on the crystal's structure and ground state.", "Another structure of this formula, one built by analogy in space group P4/mmm, lies 29 meV per atom below the crystal."]}, "run_times": {"this_property": ["Our DFT code, r²SCAN single point with density of states (4 atoms, 720 k-points, 5,290-point k-mesh for the density of states): 55 s on 4 vCPUs (Intel Xeon)."]}}